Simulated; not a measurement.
{"formula": "In2MoO6", "space_group": "P4_2/mnm", "property": "point defect", "of": {"defect": "Sn on In's site"}, "method": {"name": "r²SCAN supercell at one k-point, searched from several starting structures in PBEsol, corrected for its size, and set against HSE06's band edges", "program": "VASP 6.6.1, with our DFT code for the band edges and the permittivity, and pydefect 0.10.1 for the correction"}, "notes": ["Charges from +1 to −1 were calculated, in a supercell of 72 atoms whose images lie 9.6 Å apart. There, at one mean-value k-point, away from Γ, VASP relaxed ten defect structures with PBEsol, and then, with r²SCAN, the best at each charge that the defect held. A relaxation stops, often at its first step in the second functional, once it is predicted to gain under 4 meV more in the first or 8 meV in the second, and that gain is counted. One that runs out of steps may have up to 50 meV left. The size correction (after Kumagai and Oba) uses a static permittivity of 38 to 40 by axis.", "Only the nearest neighbours are listed, so longer bonds may be left out.", "The remaining notes are on the crystal's structure and ground state.", "The gap in r²SCAN is typically 20 to 30% too narrow, by our tests."], "caution": "Some of these results are doubtful; see the notes after them.", "values": {"host_band_gap_eV": 2.32, "stable_charges": [1, 0], "further_charges_may_be_stable": true, "transition_levels": [{"charges": "+1/0", "above_valence_band_eV": 1.98, "below_conduction_band_eV": 0.33, "kind": "electron localised at the defect"}], "formation_energy_with_fermi_level_at_valence_band_top_eV": {"+1": -2.62, "0": -0.64}, "formation_energy_with_fermi_level_in_mid_gap_eV": -1.46, "growth_for_these_energies": {"favours_the_defect": "most", "chemical_potentials_from_elements_at_0_K_eV": {"Sn": -1.27, "In": -1.38}, "in_equilibrium_with": ["the phases into which the crystal would decompose, in its place", "solid In₂O₃ from the Materials Project", "solid In₂Mo₃O₁₂ from the Materials Project", "solid MoO₂ from the Materials Project", "solid SnO₂ from the Materials Project"]}, "unpaired_electrons": {"+1": 0, "0": 1}, "capture_of_a_carrier": {"charge_before": 0, "captures": "hole", "zero_phonon_line_eV": 1.98, "relaxation_energy_eV": 0.59, "mean_phonon_energy_meV": 74, "huang_rhys_factor": 8.0, "classical_barrier_to_nonradiative_capture_eV": 0.81, "emission_peak_if_radiative_eV": 1.39, "emission_width_at_300_K_eV": 0.52}}, "structure": {"cell": {"a": 4.815, "c": 9.549}, "sites": [["In", "4e", 0, 0, 0.3354], ["Mo", "2a", 0, 0, 0], ["O", "4f", 0.2827, 0.2827, 0], ["O", "8j", 0.3118, 0.3118, 0.3505]], "relaxed_in": "r²SCAN", "starting_structure": "a calculated one from the Alexandria database"}, "ground_state": {"method": "r²SCAN", "program": "our DFT code", "energy_above_hull_meV_per_atom": 79, "magnetic_order": "none"}, "notes_on_the_results": {"notes": ["Its formation energy is below zero at every Fermi level, so either the crystal takes up this defect in bulk, or a competing phase that would limit it isn't listed.", "Aligned by the mean electrostatic potential, HSE06's valence-band top lies 0.74 eV below r²SCAN's, and its conduction-band bottom 0.24 eV above r²SCAN's, whose gap is 1.33 eV with the supercell's settings. Unless it is said below, a deep level stays put while those edges move, so its depth changes by that edge's shift.", "At the level (+1/0) the electron is localised on a single Mo (one with 6 O neighbours). Its energy is taken from the orbital that it fills, in the distorted cell with that orbital empty, since r²SCAN would spread it out, and moves with the conduction-band bottom from r²SCAN to HSE06. It isn't known whether the defect can turn negative, since no starting structure put a second electron into the first one's distortion.", "At a charge of +1, it has 6 O at 2.08 Å, where In had 6 O at 2.13 to 2.19 Å. At a charge of 0 the defect has the localised electron. 69% of its orbital is on one Mo. The Mo's 6 bonds to O, of 1.87 to 2.02 Å, lengthen by between 0.00 and 0.09 Å.", "These energies put the crystal 79 meV per atom above its competing phases of other formulas, so it is taken as level with them, which narrows the chemical potentials' range or fixes them.", "At a charge of 0 the defect can capture a hole from the valence-band top, which frees 1.98 eV. The atoms then move, by 1.3 amu^½ Å in mass-weighted distance, and give 0.59 eV to phonons, so the emission peaks at 1.39 eV. Of that relaxation, 0.24 eV is the correction for the cell's size, mostly for the ions' polarisation beyond it. The motion and its forces are only those within the cell. By the forces that set off that motion, the phonons' mean energy is 74 meV, and so the Huang–Rhys factor is 8.0. That makes the band 0.49 eV wide at half its height in the cold, and 0.52 eV at 300 K. The two states' parabolas cross 0.81 eV up, which is the classical barrier to capture without light. Any error in HSE06's gap passes into these energies. Stiff modes rule the phonons' mean energy, so the Huang–Rhys factor is a lower bound. The hole is taken from its band's edge, though by this method it first traps itself in this crystal, by 0.56 eV, which would lower the zero-phonon line by as much. In our tests in GaN, this method's emission peaks were 0.15 to 0.9 eV too low.", "At a charge of −1 the extra electrons spread widely from each of the search's usual starting structures that settled in PBEsol, whose conduction band lies too low. So four distorted starting structures were relaxed again at a k-point where that band lies 0.40 eV higher. None gave a settled structure with those electrons localised in the gap. A DX centre isn't ruled out.", "O₂ is taken as no richer than at 1000 K and 1 bar, and all else is at 0 K. No growth is in equilibrium with so unstable a crystal. Its own atoms' chemical potentials are on average 0.08 eV higher than those that are used, and one element's may be many times that, which would shift the formation energies, but not the levels."], "on_the_method": {"known_error": "Twenty donors' levels were 0.15 eV from measured ones on average, but the seven deeper than 0.1 eV were 0.4 off and the worst 1.4; formation energies were 0.5 eV off for Schottky and Frenkel pairs, nearly all in halides, and a like calculation of neutral oxygen vacancies was 0.8 eV off."}}, "run_times": {"this_property": ["Our DFT code, r²SCAN single point (18 atoms, 75 k-points): 8 s on 4 vCPUs (Intel Xeon 6975P-C).", "Our DFT code, HSE06 single point (18 atoms, 64 k-points): 39 s on 16 vCPUs (AMD EPYC).", "Our DFT code, r²SCAN single point with band energies (18 atoms, 108 k-points, bands at 4 k-points): 12 s on 4 vCPUs (AMD EPYC).", "Our DFT code, r²SCAN DFPT Γ-point phonons, permittivity and Born charges with their ground state (18 atoms, 100 k-points, further k-points of its own for the field's response): 76 s on 16 vCPUs (AMD EPYC).", "pydefect, finite-size charge corrections, 14 runs: 2 to 4 s each on 4 vCPUs, summing to 41 s.", "Its runs, timed or not, include those on the perfect crystal, and any on an element, but not those behind its hull of competing phases."]}}